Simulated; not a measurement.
{"formula": "La3Pt4P4", "space_group": "Immm", "property": "optical response and colour of a metal", "method": {"name": "r²SCAN", "program": "dft", "known_error": "In our tests on 21 metals, its reflectance near 633 nm missed the measured one by 4 percentage points in the median, but by 19 to 28 in copper, TiN and AuAl₂, and in an earlier test by 38 in VN."}, "notes": ["The spectrum is that of independent particles, without local fields or spin–orbit coupling. The free electrons' damping isn't calculated, but taken as 0.1 eV. The transitions between bands are smeared by 0.1 eV, and their lifetimes, which would smooth peaks and dips, are left out.", "A reflectance is a flat surface's at normal incidence, and the colour is that of its mirror reflection in daylight. They and ε are means over polarisations. The film is free-standing and has that mean ε, and the sunlight is AM1.5G. The sphere is far smaller than the wavelength, and a value for a range is a mean over photon energy. The dip is the lowest clear local minimum from 390 to 750 nm, and its place is only rough.", "r²SCAN misplaces the f levels of La, so the transitions from or to them are unreliable.", "The lowest plasmon is taken as the first energy at which ε₁ rises through zero with an ε₂ under 2, or under 5 if that zero is sharp. The strongest peak of energy loss can lie far higher. Over 8 eV ε₁ often grazes zero, so the plasmon can be many eV wide, and another zero could have counted. Its energy hasn't been tested against measurement."], "values": {"unscreened_plasma_energy_of_free_electrons_eV": 2.73, "least_unscreened_plasma_energy_over_polarisations_eV": 1.68, "polarisation_of_plasmon_and_onset": "along b", "lowest_plasmon_eV": 13.57, "interband_onset_eV": null, "reflectance_percent": {"450 nm": 38, "550 nm": 42, "633 nm": 42, "650 nm": 43}, "permittivity_at_633_nm": {"ε1": 3.8, "ε2": 13}, "dip_in_reflectance": {"wavelength_nm": 430, "reflectance_percent": 37}, "interband_ε2": {"0.5 eV": 34, "0.75 eV": 26, "1 eV": 27, "1.25 eV": 19, "1.5 eV": 17, "2 eV": 13, "3 eV": 10, "5 eV": 8.2}, "colour_CIELAB": {"L*": 70, "a*": -1, "b*": 3, "C*": 3}, "sunlight_absorbed_by_an_opaque_piece_percent": 54, "daylight_through_a_10_nm_film_percent": 34, "width_of_hyperbolic_range_eV": 0.0, "absorption_of_a_small_sphere_in_water_um2_per_um3": {"400 to 700 nm": 14, "700 to 1350 nm": 6.9}, "mean_interband_ε2_from_800_to_2500_nm": 23}, "structure": {"cell": {"a": 4.174, "b": 4.27, "c": 24.266}, "sites": [["La", "2a", 0, 0, 0], ["La", "4j", 0.5, 0, 0.1484], ["Pt", "4i", 0, 0, 0.2543], ["Pt", "4j", 0.5, 0, 0.4048], ["P", "4i", 0, 0, 0.4517], ["P", "4j", 0.5, 0, 0.3068]], "relaxed_in": "r²SCAN", "starting_structure": "a calculated one from the Open Quantum Materials Database"}, "ground_state": {"method": "r²SCAN", "program": "dft", "energy_above_hull_meV_per_atom": 95, "magnetic_order": "none"}, "notes_on_the_results": {"notes": ["The free electrons' plasma energy is 2.73 eV (3.0 along a, 3.2 along b and 1.7 along c). The plasmon is given for light polarised along b, where the crystal conducts best. That polarisation's ε₁ first rises through zero at 1.24 eV, but with an ε₂ of 9.2 that is too damped to count as a plasmon. The lowest zero that is sharp, or has little loss, is the plasmon at 13.57 eV.", "Up to 8 eV, the mean ε₂ of the transitions between bands has a local peak of 12 at 3.8 eV. For light polarised along b, the ε₂ of the transitions between bands is already over 1 at 0.3 eV, the lowest energy that is looked at, so no onset is given. A clear window, in which it stays under 1 just above the plasmon, is looked for only where the plasmon lies under 5 eV.", "At 633 nm, by axis, ε is 2.2 + 14i along a, 5.9 + 7.4i along b and 3.2 + 19i along c. Depending on the polarisation, it reflects 45% along a, 31% along b and 50% along c, a contrast of 20 points by the unrounded values.", "The absorption of a small sphere of it in water has no strong, clear peak between 0.5 and 5 eV, but rises to 43 μm² per μm³ by 5 eV. The sphere's plasmon needs ε₁ near −3.5 and a small ε₂.", "From 0.3 eV, the lowest energy that is looked at, to 1.23 eV, ε₁ is negative for one polarisation and positive for another, and that is the widest of several such stretches. But to count as hyperbolic it has to be larger in size than ε₂ in both, and no such range is 0.05 eV wide. Within that stretch it comes nearest at 0.31 eV, where ε is −51 + 60i along a, −102 + 76i along b and 47 + 56i along c."]}, "run_times": {"this_property": ["r²SCAN single point with independent-particle optics (11 atoms, 288 k-points, 183 bands, k·p interpolation between the k-points): 3.6 min on 4 vCPUs (AMD EPYC)."]}}